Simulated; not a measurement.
{"formula": "LaSbTe", "space_group": "P4/nmm", "property": "Bader charges", "method": {"name": "r²SCAN+rVV10, with Bader's analysis of the density", "program": "our DFT code", "known_error": "In our tests on over 100 crystals, our DFT code's and VASP's mean charges of an element differed by 0.01 e in the median, and by about 0.3 e at most, in perchlorates, where our DFT code's match a calculation with all the electrons."}, "notes": ["A Bader charge is not an oxidation state: in a salt it's usually smaller, and in an alloy it also counts how the atoms share the space.", "Our own script averages the atoms' charges, and gives any maximum of the density on a bond between two like atoms of a non-metal or metalloid to those atoms.", "Electrons between the atoms, as in an electride, count as an atom's unless the density has a maximum there.", "The values leave out spin–orbit coupling."], "structure": {"origin_choice": 2, "cell": {"a": 4.397, "c": 9.638}, "sites": [["La", "2c", 0.25, 0.25, 0.2774], ["Sb", "2a", 0.75, 0.25, 0], ["Te", "2c", 0.25, 0.25, 0.6273]], "relaxed_in": "r²SCAN+rVV10", "starting_structure": "a calculated one from the Materials Project"}, "values": {"mean_charges_e": {"La": 1.63, "Sb": -0.52, "Te": -1.12}, "mean_basin_volumes_Å3": {"La": 22.5, "Sb": 32.0, "Te": 38.7}}, "ground_state": {"method": "r²SCAN+rVV10", "program": "our DFT code", "energy_above_hull_meV_per_atom": 0, "magnetic_order": "none"}, "run_times": {"this_property": ["Our DFT code, r²SCAN+rVV10 single point with Bader charges (6 atoms, 486 k-points): 11 s on 4 vCPUs (AMD EPYC)."]}}